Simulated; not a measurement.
{"formula": "Ag2Te2Se3", "space_group": "P-1", "property": "Bader charges", "method": {"name": "r²SCAN+rVV10, with Bader's analysis of the density", "program": "our DFT code", "known_error": "In our tests on over 100 crystals, our DFT code's and VASP's mean charges of an element differed by 0.01 e in the median, and by about 0.3 e at most, in perchlorates, where our DFT code's match a calculation with all the electrons."}, "notes": ["Sites are numbered by element in the order of the structure's list, and are given only where an element's atoms differ by 0.05 e or more.", "A Bader charge is not an oxidation state: in a salt it's usually smaller, and in an alloy it also counts how the atoms share the space.", "Our own script averages the atoms' charges, and gives any maximum of the density on a bond between two like atoms of a non-metal or metalloid to those atoms.", "Electrons between the atoms, as in an electride, count as an atom's unless the density has a maximum there.", "The values leave out spin–orbit coupling."], "caution": "The crystal's structure or ground state is in some doubt; see the notes after the results.", "structure": {"cell": {"a": 3.856, "b": 6.273, "c": 8.109, "alpha": 71.76, "beta": 89.69, "gamma": 72.98}, "sites": [["Ag", "2i", 0.1299, 0.7813, 0.337], ["Te", "2i", 0.4031, 0.2099, 0.1879], ["Se", "1a", 0, 0, 0], ["Se", "2i", 0.2062, 0.5792, 0.6665]], "relaxed_in": "r²SCAN+rVV10", "starting_structure": "a calculated one from the Alexandria database"}, "values": {"mean_charges_e": {"Ag": 0.33, "Te": 0.32, "Se": -0.44}, "charges_of_unlike_sites_e": {"Se1": -0.49, "Se2": -0.41}, "mean_basin_volumes_Å3": {"Ag": 20.4, "Te": 29.9, "Se": 25.6}}, "ground_state": {"method": "r²SCAN+rVV10", "program": "our DFT code", "energy_above_hull_meV_per_atom": 93, "magnetic_order": "none"}, "notes_on_the_results": {"notes": ["The remaining notes are on the crystal's structure and ground state.", "Started from a learned potential's guess instead, DFT relaxes the crystal into another form, with space group P-1 and 26.11 Å³ per atom, which is 5 meV per atom lower, and which the energy above the hull doesn't count."]}, "run_times": {"this_property": ["Our DFT code, r²SCAN+rVV10 single point with Bader charges (7 atoms, 528 k-points): 20 s on 16 vCPUs (AMD EPYC)."]}}